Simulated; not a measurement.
{"formula": "Bi2CuIrO8", "space_group": "Cmmm", "property": "magnetic ground state among collinear orders", "method": {"name": "r²SCAN+U (U = 3 eV on Cu)", "program": "dft", "known_error": "It can choose the wrong order, or give one to a crystal that really has none, and on three antiferromagnets of divalent Cu in our tests, r²SCAN with a U made the strongest coupling 1.3 to 1.9 times the measured one. Its competing phases and elements may have used any of our builds. Put on one zero, their energies agreed within 0.13 meV per atom in nine of ten, but about one magnetic run in fifty ended in another state."}, "notes": ["The moments are spins alone, and a site's is that within a sphere whose radius is about 0.4 of its atom's shortest bond. That holds only a third to three quarters of a 4d or 5d ion's spin.", "A label such as O3 counts that element's sites, in the structure's order.", "The values with spin–orbit coupling rest on a further run, with no atom moved and the spins started along c. All the others leave it out.", "The magnetic orders were compared without spin–orbit coupling, which is strong on Ir, and can change which is lowest."], "caution": "Some of these results are doubtful; see the notes after them.", "structure": {"cell": {"a": 6.562, "b": 6.659, "c": 6.803}, "sites": [["Bi", "4k", 0, 0, 0.2449], ["Cu", "2b", 0.5, 0, 0], ["Ir", "2c", 0.5, 0, 0.5], ["O", "4g", 0.2065, 0, 0], ["O", "4h", 0.2087, 0, 0.5], ["O", "8n", 0, 0.3187, 0.2687]], "relaxed_in": "r²SCAN+U (U = 3 eV on Cu)", "starting_structure": "a calculated one from the Alexandria database"}, "values": {"magnetic_order": "ferromagnetic", "kind_of_order_is_decided_in_this_method": false, "net_moment_μB_per_formula_unit": 2.11, "magnetisation_T": 0.17, "site_moments_μB": {"Cu": 0.65, "Ir": 0.58, "O3": 0.08, "O2": 0.1, "O1": 0.04}, "spin_polarisation_at_fermi_level_percent": -75, "with_spin_orbit": {"sizes_of_spin_moments_μB": {"Cu": 0.66, "Ir": 0.51}, "net_spin_moment_μB_per_formula_unit": 1.99}, "without_it_on_the_same_k_points": {"sizes_of_spin_moments_μB": {"Cu": 0.65, "Ir": 0.57}, "net_spin_moment_μB_per_formula_unit": 2.11}, "list_of_orders": [{"order": "parallel spins", "energy_meV_per_magnetic_atom": 0}, {"order": "spins opposed in half of the Cu–Ir pairs at 3.40 Å, none of the Cu–Cu pairs at 4.67 Å and half of the Ir–Ir pairs at 4.67 Å", "energy_meV_per_magnetic_atom": 1.3}, {"order": "spins opposed in all of the Cu–Ir pairs at 3.40 Å, half of the Cu–Cu pairs at 4.67 Å and half of the Ir–Ir pairs at 4.67 Å", "energy_meV_per_magnetic_atom": 3.2}, {"order": "Cu opposed to Ir (spins opposed in all of the Cu–Ir pairs at 3.40 Å, none of the Cu–Cu pairs at 4.67 Å and none of the Ir–Ir pairs at 4.67 Å)", "energy_meV_per_magnetic_atom": 4.1}]}, "ground_state": {"method": "r²SCAN+U", "program": "dft", "energy_above_hull_meV_per_atom": 68}, "notes_on_the_results": {"notes": ["By their coarse meshes of k-points, the list's energies can be several meV off.", "The polarisation is averaged over about 0.1 eV, and is negative since it favours the minority spin.", "The crystal's relaxation began in space group P-1 with 12 atoms in the primitive cell, and ended within 0.03 Å of the higher symmetry of space group Cmmm.", "The magnetic order is undecided, since the lowest states are too close to rank with confidence. One of them has a net moment of 0.8 μB per formula unit, and the values are for another.", "This is the lowest state found from 13 collinear starts. The list's distances and energies, per Cu or Ir atom, are from rougher runs with fewer k-points, on the structure relaxed from parallel spins. With the two compared states relaxed and with the full k-points, the best other state of short period (spins opposed in all of the Cu–Ir pairs at 3.40 Å, half of Cu–Cu at 4.67 Å and half of Ir–Ir at 4.67 Å) lies 1.8 meV per Cu or Ir atom higher. An order that turns over less often, as with two layers up and two down, or unevenly, as with one spin in four, lies closer to parallel spins, at +1.6 meV per Cu or Ir atom with the full k-points, but isn't counted as the best other state. The list leaves out further states, from +3.4 up.", "The electrons with a U may settle in several states, and this is the lowest that a search found in this cell.", "The crystal comes out as a metal with its U, which suits insulators: a U favours moments, and an order of charges or orbitals that would open a gap can be missed."]}}